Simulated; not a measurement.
{"defect": "Si in place of Hf", "place": "2.4 Å from the electrode's outer plane at interface 1", "stack": "monoclinic HfO₂(001) between TiN(111) electrodes", "series": ["Si in place of the oxide's cation, in a stack of monoclinic HfO₂(001) between TiN(111) electrodes, by its depth", "Impurities in place of the oxide's cation at interface 1, in a stack of monoclinic HfO₂(001) between TiN(111) electrodes, by the element", "Si in place of the oxide's cation at the interface, for monoclinic HfO₂ between electrodes, by the electrode"], "model": "The clean cell has 356 atoms and an area of 159 Å², with sides of 15.3 and 10.4 Å. It repeats the electrode and the oxide with no vacuum, so it's a shorted capacitor with two interfaces, whose outer planes of metal are 18.3 Å apart. The electrode is 7 atomic planes of rock-salt TiN(111), ending in Ti. It's strained by +2.5% and 0.0% in the plane, to fit the oxide, which has r²SCAN's lattice. The oxide has its exact formula, with no further oxygen for the electrode. From interface 1 to 2, its planes of 12 cations have 12, 24, 24, 24, 24, 24 and 12 O atoms before, between and after them. The learned potential PET-MAD annealed its faces from 2200 K, with springs that kept the electrode whole and the layers from mixing. r²SCAN took the lowest of 3 such stacks, tried 28 local disturbances on it (none of the last round lowered it by over 0.06 eV), and relaxed its atoms and period. It is one model, and a real interface has many structures.", "method": "Plane-wave PAW DFT, with waves that fade out about a cutoff of 510 eV and end at 561, a shifted 2×2×1 k-mesh and 0.2 eV of Gaussian smearing, extrapolated to none. The meta-GGA r²SCAN relaxed all the atoms. The screened hybrid HSE06, the meta-GGA LAK and the GGA PBEsol are single points on its structures. Each functional's last run had a search for lower electronic states, and a free spin unless a note says otherwise. A hybrid gives the oxide the widest gap of these, and is the least suited to the metal. The learned potential PET-MAD relaxed 13 starts at this site. r²SCAN relaxed 3 of the resulting forms. Before r²SCAN's lowest form was chosen, another learned potential relaxed 64 distortions of the best so far, and r²SCAN relaxed 3 of the new forms that it gave. The lattice is the clean stack's. Every formation energy includes r²SCAN's step to a 4×4×1 mesh, which is +0.03 eV. The oxide's band edges are its bulk's in the same functional, lined up by the potential at its inner atoms. The cell is neutral, so any charge on the defect comes from the electrodes, whose Fermi level sets it. Every value is for this cell's 6.3 × 10¹³ defects per cm², with no correction to a lone defect. Inside the oxide that density favours smaller charges, lowers a positive defect's levels and raises a negative one's. No value has vibrations or temperature.", "known_errors": "Against 10 measured barriers for electrons, in stacks with stoichiometric interfaces, HSE06 was 1.34 eV off on average (42% of their size), mostly too low. That failed our check, as it did no better between like cases than predicting no change. Against 8 measured barriers for electrons, in stacks with oxidised interfaces, HSE06 was 0.80 eV off on average (25% of their size), mostly too low. That failed our check, as it did no better between like cases than predicting no change. A defect's shift of the barrier had the measured sign in 9 of 9 cases in HSE06, as a median over sites, though 7 of those medians were under 0.1 eV. No formation energy or size of a shift was checked. Where this model's barriers differ from a real gate's, a defect inside the oxide can take another charge there, and its energy differs by about its charge times that. In r²SCAN, doubling the cell's area (at one k-point) lowered the formation energies of charged defects inside the oxide by 0.07 to 0.21 eV in HfO₂ (four cases, averaging 3.5% of their mean size) and by 0.4 to 0.5 eV in SiO₂ (three, 23%). It moved two in amorphous Al₂O₃ by −0.1 and +0.7 eV, the second of which had rebuilt the small cell's glass, and two at an interface by up to 0.06 eV. A harder search, from other random starts, agreed within 0.02 eV in 22 of 23 sampled cases, and lowered one O vacancy in a glass by 1.4 eV (23%). Both used only PET-MAD. Further starts from another learned potential lowered 5 of 50 cases by over 0.1 eV, by a median of 0.4 eV (19%) and up to 4.8, and the method says whether this case had those. No search annealed, so a lower form can still be missed, above all in a glass.", "notes": ["The barrier's shift is this form's, and not the defect's in general. In r²SCAN another form, in which no atom has left its site, is 1.13 eV higher, and at this cell's density shifts it by −0.13 eV instead of +0.22.", "In PBEsol the oxide's inner atoms hold a little charge at the Fermi level, in the tails of the electrode's states or in states of their own.", "HSE06 gave no result. It ran out of memory or crashed, on the largest machine too."], "conventions": "A formation energy exchanges atoms with Si and hcp Hf. A solid element has its r²SCAN structure and no spin, and a hybrid's energy for a metal is a doubtful zero. Edges and peaks count from the Fermi level, and the near atoms' places from the defect, with z rising through the oxide from interface 1 to 2. The barrier runs from the Fermi level to the oxide's conduction edge. The bands' shift fades towards a far electrode because the two are shorted. The barrier's shift follows that of the bands back to the nearer interface, and a positive one raises the electrode's effective work function. A peak is one in the density of Kohn–Sham states on the oxide's atoms near the defect, between −5 and +2.8 eV, and isn't a charge transition level. An orbital of both spins that lay wholly on those atoms would count as two states.", "the_site_in_the_clean_stack_in_r²SCAN": [{"atom": "Hf163", "bonds_angstrom": ["O 2.05", "O 2.08", "O 2.12", "O 2.15", "O 2.18", "O 2.18"], "bader_charge": 2.51}], "electron_barrier_of_the_clean_interface_eV": {"LAK": 0.58, "r²SCAN": 0.5, "PBEsol": 0.34}, "agreement_of_the_functionals": {"formation_energy": "the same sign in all, with a spread of 0.29 eV, or 9% of its mean size", "shift_of_the_barrier": "the same sign in all, with a spread of 0.04 eV, or 19% of its mean size"}, "relaxed_structure": {"r²SCAN": {"bonds_angstrom": {"Si357": {"O151": 1.66, "O170": 1.76, "O187": 1.83, "Hf157": 2.83, "Ti128": 2.83, "Ti129": 2.99}}, "new_bonds_between_host_atoms_angstrom": {"O151–Hf155": 2.15}, "broken_bonds_angstrom": {"Ti128–O151": 3.5, "Ti129–O151": 3.14}, "largest_move_of_a_host_atom_angstrom": {"within 5 Å": 1.66, "beyond": 0.2}, "near_atoms_angstrom": {"Si357": [0.0, 0.0, 0.0], "O151": [1.57, -0.32, -0.42], "O170": [-0.62, 1.57, 0.51], "O187": [0.06, -0.36, 1.8], "Hf157": [-2.01, -1.99, 0.07], "Ti128": [-1.27, -0.83, -2.39], "Ti129": [0.3, 1.73, -2.42], "Hf194": [-1.4, 0.97, 2.55], "O175": [-2.71, -0.46, 1.39], "Ti132": [1.77, -0.91, -2.41], "O146": [-2.93, -0.26, -1.19], "O144": [1.81, 2.53, -1.23], "O173": [2.8, -0.55, 1.77], "O169": [-0.68, -3.32, 0.72], "Hf155": [3.14, -1.69, 0.15], "O143": [1.81, -2.94, -1.05], "O180": [2.18, 2.32, 1.71]}}}, "other_minima_without_the_electronic_search": {"r²SCAN": [{"eV_higher": 0.2, "bonded_to": "three O and one Ti"}, {"eV_higher": 0.64, "bonded_to": "five O"}, {"eV_higher": 1.13, "bonded_to": "four O"}]}, "electrons": {"LAK": {"oxide_edges_nearest_the_defect_in_the_clean_stack_eV": {"valence": -4.21, "conduction": 0.6}, "those_edges_as_the_layer_of_defects_shifts_them_eV": {"valence": -4.06, "conduction": 0.75}, "peaks_that_it_adds_in_that_gap": [{"eV": -3.04, "state": "filled", "states_on_the_near_atoms": 1.4, "mostly_on": ["Si357", "O151", "Hf157"]}, {"eV": -0.5, "state": "filled", "states_on_the_near_atoms": 0.4, "mostly_on": ["Si357", "Hf157"]}], "bader_electrons_gained_by_the_electrode": -0.13, "bader_charges": {"Si357": 1.59, "O151": -1.57, "O170": -1.52, "O187": -1.49, "Hf157": 1.35, "Ti128": 1.41, "Ti129": 1.58}, "their_changes_from_the_clean_stack": {"O151": -0.13, "O170": -0.15, "O187": -0.11, "Hf157": -0.09, "Ti128": -0.12, "Ti129": -0.08}, "spin_on_the_near_atoms_muB": 0.01, "shift_of_the_oxide's_bands_eV_by_distance_from_that_interface": {"4 Å": 0.15, "7 Å": 0.15, "9 Å": 0.13, "12 Å": 0.09, "15 Å": 0.05}}, "r²SCAN": {"oxide_edges_nearest_the_defect_in_the_clean_stack_eV": {"valence": -4.07, "conduction": 0.51}, "those_edges_as_the_layer_of_defects_shifts_them_eV": {"valence": -3.93, "conduction": 0.65}, "peaks_that_it_adds_in_that_gap": [{"eV": -2.91, "state": "filled", "states_on_the_near_atoms": 1.4, "mostly_on": ["Si357", "O151", "Hf157"]}], "bader_electrons_gained_by_the_electrode": -0.09, "bader_charges": {"Si357": 1.66, "O151": -1.56, "O170": -1.51, "O187": -1.47, "Hf157": 1.41, "Ti128": 1.34, "Ti129": 1.51}, "their_changes_from_the_clean_stack": {"O151": -0.13, "O170": -0.16, "O187": -0.11, "Hf157": -0.1, "Ti128": -0.15, "Ti129": -0.09}, "spin_on_the_near_atoms_muB": 0.0, "shift_of_the_oxide's_bands_eV_by_distance_from_that_interface": {"4 Å": 0.14, "7 Å": 0.14, "9 Å": 0.12, "12 Å": 0.08, "15 Å": 0.04}}, "PBEsol": {"oxide_edges_nearest_the_defect_in_the_clean_stack_eV": {"valence": -3.62, "conduction": 0.36}, "those_edges_as_the_layer_of_defects_shifts_them_eV": {"valence": -3.49, "conduction": 0.49}, "peaks_that_it_adds_in_that_gap": [{"eV": -2.61, "state": "filled", "states_on_the_near_atoms": 1.4, "mostly_on": ["Si357", "O151", "Hf157"]}], "bader_electrons_gained_by_the_electrode": -0.09, "bader_charges": {"Si357": 1.66, "O151": -1.51, "O170": -1.46, "O187": -1.42, "Hf157": 1.4, "Ti128": 1.25, "Ti129": 1.43}, "their_changes_from_the_clean_stack": {"O151": -0.14, "O170": -0.16, "O187": -0.12, "Hf157": -0.11, "Ti128": -0.16, "Ti129": -0.08}, "spin_on_the_near_atoms_muB": 0.0, "shift_of_the_oxide's_bands_eV_by_distance_from_that_interface": {"4 Å": 0.13, "7 Å": 0.12, "9 Å": 0.11, "12 Å": 0.07, "15 Å": 0.04}}}, "run_times": ["search of the defect's forms with the learned potential PET-MAD (356 atoms): 244 s on 16 vCPUs (Intel Xeon).", "relaxation with r²SCAN, 6 runs (356 atoms): 173 to 6,405 s each on 32 vCPUs (AMD EPYC, AMD EPYC 9755).", "single point with r²SCAN (356 atoms): 2,931 s on 32 vCPUs (AMD EPYC).", "relaxation with r²SCAN, 4 runs (356 atoms): 58 to 130 s each on one H100.", "relaxations with a learned potential, and not DFT (356 atoms): 14 s on one shared H100.", "single point with r²SCAN, 2 runs (356 atoms): 109 to 132 s each on one H100.", "single point with r²SCAN (356 atoms): 140 s on one H200.", "single point with HSE06 (356 atoms): 3,213 s on one H200.", "single point with HSE06, with no result as it ran out of memory: 950 s on one H100.", "run in the DFT code that needed a larger machine (356 atoms): 6,591 s on 60 vCPUs (AMD EPYC).", "single point with LAK (356 atoms): 3,915 s on 32 vCPUs (AMD EPYC).", "single point with LAK (356 atoms): 134 s on one H100.", "single point with PBEsol (356 atoms): 675 s on 32 vCPUs (AMD EPYC).", "single point with PBEsol (356 atoms): 65 s on one H100."]}